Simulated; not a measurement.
{"formula": "Ni8Al2As", "space_group": "Immm", "property": "electric field gradients and quadrupole couplings", "method": {"name": "r²SCAN", "program": "our DFT code", "known_error": "In our tests on 74 crystals, 83 quadrupole couplings of various elements lay typically 10% from the measured ones, and within 25% four times in five, though small ones can be far off."}, "notes": ["The gradients are for atoms at rest. Vzz is the tensor's principal value of largest size. A coupling is the size of eQVzz/h, for the isotope's tabulated quadrupole moment Q (Stone, IAEA, INDC(NDS)-0833, 2021). A site's number counts its element's sites in the structure's order."], "caution": "Some of these results are doubtful; see the notes after them.", "structure": {"cell": {"a": 4.046, "b": 5.156, "c": 12.217}, "sites": [["Ni", "4g", 0, 0.2584, 0], ["Ni", "4i", 0, 0, 0.1799], ["Ni", "8l", 0, 0.2395, 0.3544], ["Al", "4j", 0.5, 0, 0.3151], ["As", "2b", 0, 0.5, 0.5]], "relaxed_in": "r²SCAN", "starting_structure": "a calculated one from the Alexandria database"}, "values": {"sites": {"Ni1": {"Vzz_1e21_V_per_m2": 1.79, "asymmetry": 0.89, "isotope": "61Ni", "quadrupole_coupling_size_MHz": 7.01, "highest_NQR_line_MHz": 3.94}, "Ni2": {"Vzz_1e21_V_per_m2": 1.73, "asymmetry": 0.29, "isotope": "61Ni", "quadrupole_coupling_size_MHz": 6.77, "highest_NQR_line_MHz": 3.43}, "Ni3": {"Vzz_1e21_V_per_m2": 1.77, "asymmetry": 0.14, "isotope": "61Ni", "quadrupole_coupling_size_MHz": 6.94, "highest_NQR_line_MHz": 3.48}, "Al": {"Vzz_1e21_V_per_m2": -0.68, "asymmetry": 0.03, "isotope": "27Al", "quadrupole_coupling_size_MHz": 2.4, "highest_NQR_line_MHz": 0.719}, "As": {"Vzz_1e21_V_per_m2": 10.2, "asymmetry": 0.04, "Vzz_axis": "along a", "isotope": "75As", "quadrupole_coupling_size_MHz": 76.4, "highest_NQR_line_MHz": 38.2}}}, "ground_state": {"method": "r²SCAN", "program": "our DFT code", "energy_above_hull_meV_per_atom": 92, "magnetic_order": "none"}, "notes_on_the_results": {"notes": ["By Löwdin's projections, As's p orbital along the axis of Vzz holds 1.27 electrons, and the two across it 1.30 each on average. These counts move charge from anions to cations, so they compare only between sites with like neighbours, and to about 0.03 electron. In our tests an imbalance of under 0.2 electron followed the gradient poorly.", "The gradient at Ni1, Ni2 and Ni3 is less sure than the known error says. In our repeats of gradients over 0.3 × 10²¹ V/m² that passed our other checks, our DFT code's and VASP's sizes differed by over a quarter at 17 of 48 sites of Ni and 12 of 44 of Ir, against 4% of all others.", "At Ni1, Ni2, Ni3 and Al, a coarser mesh of k-points may change the gradient by up to a quarter, or by 0.04 × 10²¹ V/m² where it is small.", "Where the asymmetry is near 1, Vzz's sign and axis say little."]}, "run_times": {"this_property": ["Our DFT code, r²SCAN single point with electric field gradients (11 atoms, 1,536 k-points): 27 s on 16 vCPUs (AMD EPYC).", "Our DFT code, r²SCAN single point with electric field gradients (11 atoms, 768 k-points): 44 s on 4 vCPUs (AMD EPYC).", "Our DFT code, r²SCAN single point (11 atoms, 768 k-points): 55 s on 4 vCPUs (AMD EPYC).", "Together these used 14 vCPU-minutes."]}}